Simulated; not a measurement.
{"formula": "HfV3B4", "space_group": "Pmm2", "property": "optical response and colour of a metal", "method": {"name": "r²SCAN", "program": "dft", "known_error": "In our tests on 21 metals, its reflectance near 633 nm missed the measured one by 4 percentage points in the median, but by 19 to 28 in copper, TiN and AuAl₂, and in an earlier test by 38 in VN."}, "notes": ["The spectrum is that of independent particles, without local fields or spin–orbit coupling. The free electrons' damping isn't calculated, but taken as 0.1 eV. The transitions between bands are smeared by 0.1 eV, and their lifetimes, which would smooth peaks and dips, are left out.", "A reflectance is a flat surface's at normal incidence, and the colour is that of its mirror reflection in daylight. They and ε are means over polarisations. The film is free-standing and has that mean ε, and the sunlight is AM1.5G. The sphere is far smaller than the wavelength, and a value for a range is a mean over photon energy.", "The lowest plasmon is taken as the first energy at which ε₁ rises through zero with an ε₂ under 2, or under 5 if that zero is sharp. The strongest peak of energy loss can lie far higher. Over 8 eV ε₁ often grazes zero, so the plasmon can be many eV wide, and another zero could have counted. Its energy hasn't been tested against measurement."], "structure": {"cell": {"a": 3.023, "b": 3.127, "c": 8.438}, "sites": [["Hf", "1a", 0, 0, 0], ["V", "1b", 0, 0.5, 0.5042], ["V", "1c", 0.5, 0, 0.3078], ["V", "1d", 0.5, 0.5, 0.7774], ["B", "1a", 0, 0, 0.7013], ["B", "1b", 0, 0.5, 0.2286], ["B", "1c", 0.5, 0, 0.5832], ["B", "1d", 0.5, 0.5, 0.1197]], "relaxed_in": "r²SCAN", "starting_structure": "a guess, made by putting other elements into a known structure and scaling its cell"}, "values": {"unscreened_plasma_energy_of_free_electrons_eV": 3.27, "least_unscreened_plasma_energy_over_polarisations_eV": 2.44, "polarisation_of_plasmon_and_onset": "along a", "lowest_plasmon_eV": 22.55, "interband_onset_eV": null, "reflectance_percent": {"450 nm": 48, "550 nm": 48, "633 nm": 52, "650 nm": 52}, "permittivity_at_633_nm": {"ε1": 3.1, "ε2": 21}, "interband_ε2": {"0.5 eV": 44, "0.75 eV": 42, "1 eV": 40, "1.25 eV": 34, "1.5 eV": 26, "2 eV": 20, "3 eV": 17, "5 eV": 11}, "colour_CIELAB": {"L*": 75, "a*": 2, "b*": 1, "C*": 2}, "sunlight_absorbed_by_an_opaque_piece_percent": 45, "daylight_through_a_10_nm_film_percent": 24, "width_of_hyperbolic_range_eV": 0.0, "absorption_of_a_small_sphere_in_water_um2_per_um3": {"400 to 700 nm": 12, "700 to 1350 nm": 4.7}, "mean_interband_ε2_from_800_to_2500_nm": 37}, "ground_state": {"method": "r²SCAN", "program": "dft", "energy_above_hull_meV_per_atom": 80, "magnetic_order": "none"}, "notes_on_the_results": {"notes": ["The free electrons' plasma energy is 3.27 eV (4.0 along a, 3.2 along b and 2.4 along c). The plasmon is given for light polarised along a, where the crystal conducts best. That polarisation's ε₁ first rises through zero at 1.66 eV, but with an ε₂ of 19 that is too damped to count as a plasmon. The lowest zero that is sharp, or has little loss, is the plasmon at 22.55 eV.", "For light polarised along a, the ε₂ of the transitions between bands is already over 1 at 0.3 eV, the lowest energy that is looked at, so no onset is given. A clear window, in which it stays under 1 just above the plasmon, is looked for only where the plasmon lies under 5 eV.", "At 633 nm, depending on the polarisation, it reflects 48% along a, 53% along b and 55% along c, a contrast of 7 points.", "The absorption of a small sphere of it in water has no strong, clear peak between 0.5 and 5 eV, but rises to 46 μm² per μm³ by 5 eV. The sphere's plasmon needs ε₁ near −3.5 and a small ε₂.", "From 3.56 eV to 4.95 eV, ε₁ is negative for one polarisation and positive for another, and that is the widest of several such stretches. But to count as hyperbolic it has to be larger in size than ε₂ in both, and no such range is 0.05 eV wide. Within that stretch it comes nearest at 4.08 eV, where ε is 0.57 + 14i along a, −4.3 + 13i along b and 3.0 + 12i along c."]}, "run_times": {"this_property": ["r²SCAN single point with independent-particle optics (8 atoms, 792 k-points, 396-point k-mesh for the optics, 87 bands, k·p interpolation between the k-points): 70 s on 4 vCPUs (AMD EPYC)."]}}